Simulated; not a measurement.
{"formula": "LaSc2ZrO", "space_group": "P4/mmm", "property": "Bader charges", "method": {"name": "r²SCAN, with Bader's analysis of the density", "program": "our DFT code", "known_error": "In our tests on over 100 crystals, our DFT code's and VASP's mean charges of an element differed by 0.01 e in the median, and by about 0.3 e at most, in perchlorates, where our DFT code's match a calculation with all the electrons."}, "notes": ["A Bader charge is not an oxidation state: in a salt it's usually smaller, and in an alloy it also counts how the atoms share the space.", "Our own script averages the atoms' charges, and gives any maximum of the density on a bond between two like atoms of a non-metal or metalloid to those atoms.", "Electrons between the atoms, as in an electride, count as an atom's unless the density has a maximum there."], "caution": "The crystal's structure or ground state is in some doubt; see the notes after the results.", "values": {"mean_charges_e": {"La": 0.41, "Sc": 1.14, "Zr": -1.17, "O": -1.52}, "mean_basin_volumes_Å3": {"La": 26.1, "Sc": 14.9, "Zr": 34.5, "O": 12.5}}, "structure": {"cell": {"a": 4.428, "c": 5.249}, "sites": [["La", "1a", 0, 0, 0], ["Sc", "2e", 0, 0.5, 0.5], ["Zr", "1c", 0.5, 0.5, 0], ["O", "1b", 0, 0, 0.5]], "relaxed_in": "r²SCAN", "starting_structure": "a calculated one from the Alexandria database"}, "ground_state": {"method": "r²SCAN", "program": "our DFT code", "energy_above_hull_meV_per_atom": 110, "magnetic_order": "ferromagnetic", "kind_of_order_is_decided_in_this_method": false}, "notes_on_the_results": {"notes": ["The remaining notes are on the crystal's structure and ground state.", "The magnetic order is undecided, since the lowest states are too close to rank with confidence. DFT often gives a metal weak moments that the real one lacks, so this one's may not be real."]}, "run_times": {"this_property": ["Our DFT code, r²SCAN single point with Bader charges (10 atoms, 432 k-points, spin-polarised): 52 s on 16 vCPUs (Intel Xeon)."]}}